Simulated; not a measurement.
{"formula": "SrMn2Cl6", "space_group": "P-31m", "property": "Bader charges", "method": {"name": "r²SCAN+U+rVV10 (U = 1.7 eV on Mn), with Bader's analysis of the density", "program": "our DFT code", "known_error": "In our tests on over 100 crystals, our DFT code's and VASP's mean charges of an element differed by 0.01 e in the median, and by about 0.3 e at most, in perchlorates, where our DFT code's match a calculation with all the electrons."}, "notes": ["A Bader charge is not an oxidation state: in a salt it's usually smaller, and in an alloy it also counts how the atoms share the space.", "Our own script averages the atoms' charges, and gives any maximum of the density on a bond between two like atoms of a non-metal or metalloid to those atoms.", "The remaining notes are on the crystal's structure and ground state.", "In our tests on five chlorides and bromides, the gap in r²SCAN with a U was up to 1.5 eV too narrow.", "r²SCAN+U+rVV10 can choose the wrong magnetic order, or give one to a crystal that really has none."], "caution": "The crystal's structure or ground state is in some doubt; see the notes after the results.", "structure": {"cell": {"a": 6.527, "c": 6.221}, "sites": [["Sr", "1a", 0, 0, 0], ["Mn", "2d", "1/3", "2/3", 0.5], ["Cl", "6k", 0.3618, 0, 0.2691]], "relaxed_in": "r²SCAN+U+rVV10 (U = 1.7 eV on Mn)", "starting_structure": "a guess, made by putting other elements into another crystal's structure, and relaxing or resizing it with learned potentials"}, "values": {"mean_charges_e": {"Sr": 1.65, "Mn": 1.47, "Cl": -0.77}, "mean_basin_volumes_Å3": {"Sr": 19.1, "Mn": 11.2, "Cl": 31.2}}, "ground_state": {"method": "r²SCAN+U+rVV10", "program": "our DFT code", "energy_above_hull_meV_per_atom": 18, "magnetic_order": "antiferromagnetic", "kind_of_order_is_decided_in_this_method": false}, "notes_on_the_results": {"notes": ["The remaining notes are on the crystal's structure and ground state.", "The magnetic order is undecided, since the lowest states are too close to rank with confidence.", "The gap depends on the order: in r²SCAN+U+rVV10 and on the same k-points, another state, with a net moment of 10.0 μB per formula unit, has a gap that is 0.12 eV narrower."]}, "run_times": {"this_property": ["Our DFT code, r²SCAN+U+rVV10 single point with Bader charges (18 atoms, 96 k-points, spin-polarised): 14 s on 16 vCPUs (AMD EPYC)."]}}